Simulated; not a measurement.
{"material": "amorphous Ca₀.₉Al₀.₁O₁.₀₅ on GaN", "family": "amorphous insulators on GaN and silicon carbide", "design": {"channel": "GaN", "host": "Ca", "guest": "Al", "share": 0.1, "nitrogen": 0}, "what": "one periodic stack of amorphous Ca₀.₉Al₀.₁O₁.₀₅ and GaN(0001), with two interfaces", "formula": "Al6Ca52Ga120H18N120O70", "method": "Quenched from the melt with the learned potential PET-MAD, and partly relaxed in r²SCAN with the channel's inner planes held. The barriers use this stack's line-up, HSE06 edges for the channel, and dielectric-dependent PBE0 edges for the vibrating glass. The channel is two mirrored halves, whose backs are capped with hydrogen and face each other across a gap.", "check_against_measurements": {"summary": "Barriers for holes were compared with 18 photoemission values from three groups, mostly of simple oxides on GaN. A change of insulator within one group's values was 0.63 eV off, against 1.03 eV for predicting no change, but among the metal oxides alone it was hardly better than predicting no change. Barriers for electrons failed the same check (1.6 eV off, no better than no change), and oxynitrides, the interface's own dipole and the other properties are unchecked.", "properties": {"barrier for holes": {"bar": "missed, with an error in a change of 0.63 eV, where 0.5 was allowed and predicting no change gives 1.03", "least_change_taken_as_resolved": "0.65 eV"}}, "failed": {"barrier for electrons": "an error in a change of 1.63 eV, against a bar of 0.50 and 1.60 for predicting no change"}}, "known_limit": "Against 12 measured cases on GaN and SiC, ten of this method's conduction edges were within about 0.8 eV, as often high as low. MgO's was about 3 eV too low, and that of an oxide of Al and Ti 1.5 eV too high. So a change in the barrier for electrons between insulators was no better than predicting none.", "caveats": ["By our own rule, a cell is partly crystallised if its cations' strongest Bragg peak is over half a perfect crystal's. Glassy ones have 0.15 to 0.4 of it, and some lie between.", "The hybrid's gaps of these glasses can miss those of real films by about 2 eV either way. Silica's is 9.9 eV against a measured 8.9 (Afanas'ev and Stesmans, 2000), and MgO's barriers on GaN are 2.3 eV for holes and 0.1 for electrons, against a measured 1.2 and 2.8 (Supardan and colleagues, 2019)."], "quench_ps": 13.8, "partly_crystallised": false, "strongest_bragg_peak_of_the_cations": 0.293, "barriers_ev": {"electrons": 0.824, "holes": 1.319}, "r2scan_gap_at_one_k_point_ev": 2.108, "largest_force_left_ev_angstrom": 0.049, "structure_from_learned_potential": {"lattice_angstrom": [[9.567, 5.524, 0.0], [-9.567, 5.524, 0.0], [0.0, 0.0, 50.75]], "sites_fractional": [["Ga", 0.0051, 0.5054, 0.5545], ["Ga", 0.1728, 0.8411, 0.555], ["Ga", 0.0002, 0.9968, 0.5429], ["Ga", 0.1727, 0.3401, 0.5515], ["Ga", 0.3341, 0.6701, 0.5498], ["Ga", 0.3386, 0.1731, 0.5547], ["Ga", 0.5067, 0.5093, 0.557], ["Ga", 0.6697, 0.8358, 0.553], ["Ga", 0.5029, 0.9963, 0.5545], ["Ga", 0.6717, 0.3284, 0.5547], ["Ga", 0.8337, 0.6659, 0.5547], ["Ga", 0.8441, 0.1718, 0.5555], ["N", 0.1655, 0.6727, 0.5399], ["N", 0.3395, 0.0064, 0.5411], ["N", 0.1683, 0.1685, 0.5401], ["N", 0.3412, 0.5027, 0.5398], ["N", 0.5039, 0.8342, 0.5393], ["N", 0.5067, 0.3401, 0.5423], ["N", 0.6705, 0.6692, 0.5409], ["N", 0.8359, 0.0036, 0.5395], ["N", 0.6726, 0.1627, 0.5412], ["N", 0.8366, 0.5004, 0.5415], ["N", 0.0011, 0.8301, 0.5398], ["N", 0.0042, 0.3388, 0.5405], ["Ga", 0.1654, 0.667, 0.5018], ["Ga", 0.3345, 0.0008, 0.5027], ["Ga", 0.1701, 0.1696, 0.5007], ["Ga", 0.336, 0.5007, 0.5017], ["Ga", 0.5007, 0.8343, 0.5014], ["Ga", 0.5019, 0.3354, 0.5032], ["Ga", 0.6665, 0.6661, 0.5025], ["Ga", 0.8304, 0.0008, 0.5008], ["Ga", 0.6671, 0.166, 0.5027], ["Ga", 0.8336, 0.4994, 0.5027], ["Ga", 1.0, 0.8289, 0.5009], ["Ga", 0.9996, 0.3341, 0.5021], ["N", 0.0, 0.5, 0.4891], ["N", 0.1667, 0.8333, 0.4891], ["N", 0.0, 0.0, 0.4891], ["N", 0.1667, 0.3333, 0.4891], ["N", 0.3333, 0.6667, 0.4891], ["N", 0.3333, 0.1667, 0.4891], ["N", 0.5, 0.5, 0.4891], ["N", 0.6667, 0.8333, 0.4891], ["N", 0.5, 0.0, 0.4891], ["N", 0.6667, 0.3333, 0.4891], ["N", 0.8333, 0.6667, 0.4891], ["N", 0.8333, 0.1667, 0.4891], ["Ga", 0.0, 0.5, 0.4505], ["Ga", 0.1667, 0.8333, 0.4505], ["Ga", 0.0, 0.0, 0.4505], ["Ga", 0.1667, 0.3333, 0.4505], ["Ga", 0.3333, 0.6667, 0.4505], ["Ga", 0.3333, 0.1667, 0.4505], ["Ga", 0.5, 0.5, 0.4505], ["Ga", 0.6667, 0.8333, 0.4505], ["Ga", 0.5, 0.0, 0.4505], ["Ga", 0.6667, 0.3333, 0.4505], ["Ga", 0.8333, 0.6667, 0.4505], ["Ga", 0.8333, 0.1667, 0.4505], ["N", 0.1667, 0.6667, 0.4379], ["N", 0.3333, 1.0, 0.4379], ["N", 0.1667, 0.1667, 0.4379], ["N", 0.3333, 0.5, 0.4379], ["N", 0.5, 0.8333, 0.4379], ["N", 0.5, 0.3333, 0.4379], ["N", 0.6667, 0.6667, 0.4379], ["N", 0.8333, 1.0, 0.4379], ["N", 0.6667, 0.1667, 0.4379], ["N", 0.8333, 0.5, 0.4379], ["N", 0.0, 0.8333, 0.4379], ["N", 1.0, 0.3333, 0.4379], ["Ga", 0.1667, 0.6667, 0.3993], ["Ga", 0.3333, 1.0, 0.3993], ["Ga", 0.1667, 0.1667, 0.3993], ["Ga", 0.3333, 0.5, 0.3993], ["Ga", 0.5, 0.8333, 0.3993], ["Ga", 0.5, 0.3333, 0.3993], ["Ga", 0.6667, 0.6667, 0.3993], ["Ga", 0.8333, 1.0, 0.3993], ["Ga", 0.6667, 0.1667, 0.3993], ["Ga", 0.8333, 0.5, 0.3993], ["Ga", 0.0, 0.8333, 0.3993], ["Ga", 1.0, 0.3333, 0.3993], ["N", 0.0, 0.5, 0.3867], ["N", 0.1667, 0.8333, 0.3867], ["N", 0.0, 0.0, 0.3867], ["N", 0.1667, 0.3333, 0.3867], ["N", 0.3333, 0.6667, 0.3867], ["N", 0.3333, 0.1667, 0.3867], ["N", 0.5, 0.5, 0.3867], ["N", 0.6667, 0.8333, 0.3867], ["N", 0.5, 0.0, 0.3867], ["N", 0.6667, 0.3333, 0.3867], ["N", 0.8333, 0.6667, 0.3867], ["N", 0.8333, 0.1667, 0.3867], ["Ga", 0.0, 0.5, 0.3482], ["Ga", 0.1667, 0.8333, 0.3482], ["Ga", 0.0, 0.0, 0.3482], ["Ga", 0.1667, 0.3333, 0.3482], ["Ga", 0.3333, 0.6667, 0.3482], ["Ga", 0.3333, 0.1667, 0.3482], ["Ga", 0.5, 0.5, 0.3482], ["Ga", 0.6667, 0.8333, 0.3482], ["Ga", 0.5, 0.0, 0.3482], ["Ga", 0.6667, 0.3333, 0.3482], ["Ga", 0.8333, 0.6667, 0.3482], ["Ga", 0.8333, 0.1667, 0.3482], ["N", 0.1667, 0.6667, 0.3355], ["N", 0.3333, 1.0, 0.3355], ["N", 0.1667, 0.1667, 0.3355], ["N", 0.3333, 0.5, 0.3355], ["N", 0.5, 0.8333, 0.3355], ["N", 0.5, 0.3333, 0.3355], ["N", 0.6667, 0.6667, 0.3355], ["N", 0.8333, 1.0, 0.3355], ["N", 0.6667, 0.1667, 0.3355], ["N", 0.8333, 0.5, 0.3355], ["N", 0.0, 0.8333, 0.3355], ["N", 1.0, 0.3333, 0.3355], ["H", 0.3333, 1.0, 0.3154], ["H", 0.1667, 0.1667, 0.3154], ["H", 0.3333, 0.5, 0.3154], ["H", 0.5, 0.8333, 0.3154], ["H", 0.6667, 0.6667, 0.3154], ["H", 0.6667, 0.1667, 0.3154], ["H", 0.8333, 0.5, 0.3154], ["H", 0.0, 0.8333, 0.3154], ["H", 1.0, 0.3333, 0.3154], ["Ga", 0.0092, 0.4949, 0.0001], ["Ga", 0.1607, 0.8302, 0.9988], ["Ga", 0.0012, 0.999, 0.9982], ["Ga", 0.1581, 0.3203, 0.9985], ["Ga", 0.3307, 0.6642, 0.0085], ["Ga", 0.3399, 0.159, 0.997], ["Ga", 0.4953, 0.5096, 0.9991], ["Ga", 0.6687, 0.8293, 0.0067], ["Ga", 0.4949, 0.9916, 0.9964], ["Ga", 0.6718, 0.3411, 0.9957], ["Ga", 0.837, 0.6661, 0.9998], ["Ga", 0.8263, 0.1657, 0.0001], ["N", 0.1666, 0.6686, 0.0142], ["N", 0.3327, 0.9917, 0.0119], ["N", 0.1717, 0.162, 0.0115], ["N", 0.323, 0.4922, 0.0133], ["N", 0.5014, 0.8316, 0.0131], ["N", 0.501, 0.3394, 0.0096], ["N", 0.6682, 0.6632, 0.0138], ["N", 0.8328, 0.9997, 0.0127], ["N", 0.656, 0.1645, 0.011], ["N", 0.8401, 0.4989, 0.0117], ["N", 0.9982, 0.8342, 0.0129], ["N", 0.9974, 0.3246, 0.0133], ["Ga", 0.1638, 0.6673, 0.0523], ["Ga", 0.3332, 0.9991, 0.0502], ["Ga", 0.1681, 0.1657, 0.0501], ["Ga", 0.3318, 0.496, 0.052], ["Ga", 0.501, 0.8361, 0.0526], ["Ga", 0.5004, 0.3332, 0.0493], ["Ga", 0.6673, 0.6643, 0.0521], ["Ga", 0.8362, 0.0025, 0.0516], ["Ga", 0.6645, 0.1671, 0.0498], ["Ga", 0.8335, 0.4988, 0.0503], ["Ga", 0.9999, 0.8339, 0.0508], ["Ga", 0.0003, 0.3325, 0.0511], ["N", 0.0, 0.5, 0.0638], ["N", 0.1667, 0.8333, 0.0638], ["N", 0.0, 0.0, 0.0638], ["N", 0.1667, 0.3333, 0.0638], ["N", 0.3333, 0.6667, 0.0638], ["N", 0.3333, 0.1667, 0.0638], ["N", 0.5, 0.5, 0.0638], ["N", 0.6667, 0.8333, 0.0638], ["N", 0.5, 0.0, 0.0638], ["N", 0.6667, 0.3333, 0.0638], ["N", 0.8333, 0.6667, 0.0638], ["N", 0.8333, 0.1667, 0.0638], ["Ga", 0.0, 0.5, 0.1024], ["Ga", 0.1667, 0.8333, 0.1024], ["Ga", 0.0, 0.0, 0.1024], ["Ga", 0.1667, 0.3333, 0.1024], ["Ga", 0.3333, 0.6667, 0.1024], ["Ga", 0.3333, 0.1667, 0.1024], ["Ga", 0.5, 0.5, 0.1024], ["Ga", 0.6667, 0.8333, 0.1024], ["Ga", 0.5, 0.0, 0.1024], ["Ga", 0.6667, 0.3333, 0.1024], ["Ga", 0.8333, 0.6667, 0.1024], ["Ga", 0.8333, 0.1667, 0.1024], ["N", 0.1667, 0.6667, 0.115], ["N", 0.3333, 1.0, 0.115], ["N", 0.1667, 0.1667, 0.115], ["N", 0.3333, 0.5, 0.115], ["N", 0.5, 0.8333, 0.115], ["N", 0.5, 0.3333, 0.115], ["N", 0.6667, 0.6667, 0.115], ["N", 0.8333, 1.0, 0.115], ["N", 0.6667, 0.1667, 0.115], ["N", 0.8333, 0.5, 0.115], ["N", 0.0, 0.8333, 0.115], ["N", 1.0, 0.3333, 0.115], ["Ga", 0.1667, 0.6667, 0.1535], ["Ga", 0.3333, 1.0, 0.1535], ["Ga", 0.1667, 0.1667, 0.1535], ["Ga", 0.3333, 0.5, 0.1535], ["Ga", 0.5, 0.8333, 0.1535], ["Ga", 0.5, 0.3333, 0.1535], ["Ga", 0.6667, 0.6667, 0.1535], ["Ga", 0.8333, 1.0, 0.1535], ["Ga", 0.6667, 0.1667, 0.1535], ["Ga", 0.8333, 0.5, 0.1535], ["Ga", 0.0, 0.8333, 0.1535], ["Ga", 1.0, 0.3333, 0.1535], ["N", 0.0, 0.5, 0.1661], ["N", 0.1667, 0.8333, 0.1661], ["N", 0.0, 0.0, 0.1661], ["N", 0.1667, 0.3333, 0.1661], ["N", 0.3333, 0.6667, 0.1661], ["N", 0.3333, 0.1667, 0.1661], ["N", 0.5, 0.5, 0.1661], ["N", 0.6667, 0.8333, 0.1661], ["N", 0.5, 0.0, 0.1661], ["N", 0.6667, 0.3333, 0.1661], ["N", 0.8333, 0.6667, 0.1661], ["N", 0.8333, 0.1667, 0.1661], ["Ga", 0.0, 0.5, 0.2047], ["Ga", 0.1667, 0.8333, 0.2047], ["Ga", 0.0, 0.0, 0.2047], ["Ga", 0.1667, 0.3333, 0.2047], ["Ga", 0.3333, 0.6667, 0.2047], ["Ga", 0.3333, 0.1667, 0.2047], ["Ga", 0.5, 0.5, 0.2047], ["Ga", 0.6667, 0.8333, 0.2047], ["Ga", 0.5, 0.0, 0.2047], ["Ga", 0.6667, 0.3333, 0.2047], ["Ga", 0.8333, 0.6667, 0.2047], ["Ga", 0.8333, 0.1667, 0.2047], ["N", 0.1667, 0.6667, 0.2173], ["N", 0.3333, 1.0, 0.2173], ["N", 0.1667, 0.1667, 0.2173], ["N", 0.3333, 0.5, 0.2173], ["N", 0.5, 0.8333, 0.2173], ["N", 0.5, 0.3333, 0.2173], ["N", 0.6667, 0.6667, 0.2173], ["N", 0.8333, 1.0, 0.2173], ["N", 0.6667, 0.1667, 0.2173], ["N", 0.8333, 0.5, 0.2173], ["N", 0.0, 0.8333, 0.2173], ["N", 1.0, 0.3333, 0.2173], ["H", 0.3333, 1.0, 0.2374], ["H", 0.1667, 0.1667, 0.2374], ["H", 0.3333, 0.5, 0.2374], ["H", 0.5, 0.8333, 0.2374], ["H", 0.6667, 0.6667, 0.2374], ["H", 0.6667, 0.1667, 0.2374], ["H", 0.8333, 0.5, 0.2374], ["H", 0.0, 0.8333, 0.2374], ["H", 1.0, 0.3333, 0.2374], ["Ca", 0.1649, 0.648, 0.8852], ["Al", 0.355, 0.9731, 0.8543], ["O", 0.1647, 0.1836, 0.6378], ["O", 0.5251, 0.3497, 0.648], ["O", 0.5223, 0.348, 0.7377], ["O", 0.1558, 0.2992, 0.7483], ["O", 0.0505, 0.7497, 0.7893], ["O", 0.8453, 0.5614, 0.713], ["Ca", 0.9482, 0.1503, 0.9391], ["O", 0.8575, 0.5167, 0.6404], ["Ca", 0.8593, 0.0352, 0.8177], ["Ca", 0.2632, 0.2192, 0.9393], ["O", 0.2898, 0.0862, 0.847], ["Ca", 0.6419, 0.1599, 0.9427], ["O", 0.6737, 0.8146, 0.8029], ["O", 0.685, 0.2954, 0.7737], ["Ca", 0.6848, 0.9258, 0.7545], ["O", 0.4899, 0.5909, 0.9672], ["O", 0.8829, 0.1694, 0.5911], ["O", 0.7404, 0.041, 0.9105], ["Ca", 0.4908, 0.6644, 0.6982], ["Al", 0.9619, 0.3314, 0.8306], ["O", 0.8033, 0.1815, 0.8397], ["O", 0.4885, 0.9786, 0.8352], ["Ca", 0.7504, 0.6906, 0.7306], ["O", 0.3895, 0.0463, 0.656], ["O", 0.7261, 0.5772, 0.7706], ["Ca", 0.682, 0.034, 0.6117], ["O", 0.4719, 0.3727, 0.793], ["O", 0.1276, 0.8027, 0.9637], ["O", 0.0555, 0.424, 0.6857], ["Ca", 0.6704, 0.462, 0.6128], ["O", 0.3522, 0.4291, 0.6973], ["O", 0.5341, 0.6937, 0.7437], ["Ca", 0.8398, 0.3627, 0.6983], ["O", 0.3603, 0.1247, 0.9619], ["Ca", 0.4743, 0.7257, 0.6115], ["Ca", 0.6326, 0.0456, 0.872], ["O", 0.1812, 0.3503, 0.588], ["O", 0.835, 0.6648, 0.5907], ["Ca", 0.1568, 0.3885, 0.7862], ["Ca", 0.1573, 0.4725, 0.7235], ["O", 0.0654, 0.0978, 0.6945], ["Ca", 0.5599, 0.9736, 0.6742], ["O", 0.5633, 0.7927, 0.8685], ["O", 0.6769, 0.1743, 0.6449], ["Ca", 0.0907, 0.913, 0.8732], ["O", 0.2098, 0.8016, 0.8532], ["O", 0.9318, 0.8628, 0.6439], ["Ca", 0.1603, 0.3065, 0.671], ["O", 0.9619, 0.4067, 0.7985], ["Ca", 0.7534, 0.7674, 0.6179], ["O", 0.4894, 0.9434, 0.9605], ["Ca", 0.0162, 0.7041, 0.6159], ["O", 0.9317, 0.3713, 0.7425], ["Ca", 0.5296, 0.5993, 0.7836], ["Ca", 0.9632, 0.5901, 0.9457], ["O", 0.6815, 0.8558, 0.5885], ["Ca", 0.3105, 0.2673, 0.8238], ["Ca", 0.8661, 0.7817, 0.79], ["Al", 0.5998, 0.3953, 0.769], ["O", 0.8032, 0.126, 0.7794], ["O", 0.4687, 0.9624, 0.768], ["Al", 0.1835, 0.5004, 0.5999], ["O", 0.6978, 0.6872, 0.688], ["O", 0.322, 0.6132, 0.7976], ["O", 0.7277, 0.0069, 0.7101], ["Ca", 0.357, 0.0289, 0.61], ["Ca", 0.5676, 0.4304, 0.6924], ["O", 0.2543, 0.5208, 0.6319], ["Ca", 0.7719, 0.8764, 0.8838], ["Ca", 0.8562, 0.3386, 0.6181], ["O", 0.3258, 0.3675, 0.8615], ["O", 0.4272, 0.0352, 0.8873], ["O", 0.0638, 0.7516, 0.909], ["Ca", 0.2878, 0.2384, 0.7252], ["O", 0.1375, 0.1013, 0.9024], ["O", 0.5989, 0.2352, 0.6922], ["Ca", 0.2365, 0.846, 0.7033], ["Ca", 0.8864, 0.6665, 0.6722], ["O", 0.337, 0.6574, 0.9134], ["O", 0.2982, 0.0349, 0.7294], ["Ca", 0.2738, 0.534, 0.9503], ["Al", 0.8479, 0.2975, 0.7721], ["Ca", 0.8205, 0.9259, 0.6753], ["O", 0.8267, 0.6648, 0.9642], ["O", 0.4404, 0.3924, 0.9155], ["Ca", 0.3784, 0.2263, 0.8847], ["O", 0.0291, 0.5062, 0.5921], ["O", 0.9452, 0.9756, 0.8541], ["Ca", 0.4875, 0.7756, 0.8283], ["O", 0.0735, 0.2544, 0.8225], ["O", 0.0745, 0.51, 0.9665], ["Ca", 0.9574, 0.1074, 0.7308], ["O", 0.637, 0.8683, 0.6449], ["Ca", 0.2944, 0.9184, 0.9364], ["O", 0.8772, 0.8963, 0.7533], ["O", 0.7114, 0.7367, 0.9179], ["Ca", 0.9514, 0.586, 0.7525], ["O", 0.4889, 0.9639, 0.59], ["O", 0.6933, 0.3674, 0.9596], ["O", 0.307, 0.653, 0.5849], ["Ca", 0.5696, 0.8237, 0.9313], ["Ca", 0.3714, 0.7379, 0.7594], ["Ca", 0.2313, 0.908, 0.7651], ["Ca", 0.1491, 0.0055, 0.6614], ["Ca", 0.0892, 0.2086, 0.8673], ["O", 0.3152, 0.1838, 0.59], ["Ca", 0.9451, 0.8383, 0.9367], ["Ca", 0.4443, 0.5614, 0.8879], ["O", 0.5219, 0.5381, 0.5941], ["Ca", 0.3537, 0.3567, 0.6188], ["Ca", 0.1188, 0.6434, 0.8183], ["Ca", 0.6028, 0.1037, 0.8008], ["Ca", 0.6223, 0.5298, 0.9419], ["Al", 0.5473, 0.2084, 0.6581], ["O", 0.1157, 0.7757, 0.666], ["O", 0.0505, 0.4714, 0.8524], ["O", 0.1644, 0.8685, 0.59], ["O", 0.1649, 0.3127, 0.9622], ["Ca", 0.1864, 0.6201, 0.6629], ["O", 0.8087, 0.1644, 0.965], ["O", 0.9923, 0.0112, 0.9626], ["O", 0.1782, 0.6976, 0.7402], ["Ca", 0.5299, 0.1453, 0.7334], ["O", 0.6859, 0.3075, 0.59], ["O", 0.3708, 0.7658, 0.6894], ["Ca", 0.0672, 0.1204, 0.6009]]}, "structure_after_r2scan": {"lattice_angstrom": [[9.567, 5.524, 0.0], [-9.567, 5.524, 0.0], [0.0, 0.0, 50.75]], "sites_fractional": [["Ga", 0.0021, 0.5048, 0.5542], ["Ga", 0.1697, 0.8394, 0.5551], ["Ga", 0.9984, 0.9961, 0.543], ["Ga", 0.1707, 0.34, 0.5515], ["Ga", 0.3316, 0.667, 0.5498], ["Ga", 0.3358, 0.1737, 0.5543], ["Ga", 0.5047, 0.5076, 0.557], ["Ga", 0.6649, 0.8351, 0.5532], ["Ga", 0.4987, 0.9953, 0.5545], ["Ga", 0.6699, 0.3272, 0.555], ["Ga", 0.8304, 0.6652, 0.5546], ["Ga", 0.8424, 0.1718, 0.5553], ["N", 0.1643, 0.6719, 0.54], ["N", 0.3362, 0.0059, 0.5412], ["N", 0.1657, 0.1684, 0.5399], ["N", 0.3396, 0.5011, 0.5396], ["N", 0.4995, 0.8334, 0.5394], ["N", 0.5056, 0.3391, 0.5422], ["N", 0.6678, 0.6697, 0.5409], ["N", 0.8334, 0.0022, 0.5399], ["N", 0.6699, 0.1612, 0.5414], ["N", 0.8336, 0.4997, 0.5415], ["N", 0.9992, 0.8292, 0.5399], ["N", 0.0023, 0.3385, 0.5403], ["Ga", 0.1653, 0.6671, 0.5019], ["Ga", 0.3342, 0.0008, 0.5027], ["Ga", 0.1698, 0.1697, 0.5008], ["Ga", 0.3359, 0.5005, 0.5017], ["Ga", 0.5001, 0.8341, 0.5016], ["Ga", 0.502, 0.3355, 0.5032], ["Ga", 0.666, 0.6662, 0.5026], ["Ga", 0.8299, 0.0006, 0.501], ["Ga", 0.6667, 0.1658, 0.5028], ["Ga", 0.8332, 0.4993, 0.5028], ["Ga", 0.9998, 0.8288, 0.5011], ["Ga", 0.9995, 0.3342, 0.5021], ["N", 0.0, 0.5, 0.4891], ["N", 0.1667, 0.8333, 0.4891], ["N", 0.0, 0.0, 0.4891], ["N", 0.1667, 0.3333, 0.4891], ["N", 0.3333, 0.6667, 0.4891], ["N", 0.3333, 0.1667, 0.4891], ["N", 0.5, 0.5, 0.4891], ["N", 0.6667, 0.8333, 0.4891], ["N", 0.5, 0.0, 0.4891], ["N", 0.6667, 0.3333, 0.4891], ["N", 0.8333, 0.6667, 0.4891], ["N", 0.8333, 0.1667, 0.4891], ["Ga", 0.0, 0.5, 0.4505], ["Ga", 0.1667, 0.8333, 0.4505], ["Ga", 0.0, 0.0, 0.4505], ["Ga", 0.1667, 0.3333, 0.4505], ["Ga", 0.3333, 0.6667, 0.4505], ["Ga", 0.3333, 0.1667, 0.4505], ["Ga", 0.5, 0.5, 0.4505], ["Ga", 0.6667, 0.8333, 0.4505], ["Ga", 0.5, 0.0, 0.4505], ["Ga", 0.6667, 0.3333, 0.4505], ["Ga", 0.8333, 0.6667, 0.4505], ["Ga", 0.8333, 0.1667, 0.4505], ["N", 0.1667, 0.6667, 0.4379], ["N", 0.3333, 1.0, 0.4379], ["N", 0.1667, 0.1667, 0.4379], ["N", 0.3333, 0.5, 0.4379], ["N", 0.5, 0.8333, 0.4379], ["N", 0.5, 0.3333, 0.4379], ["N", 0.6667, 0.6667, 0.4379], ["N", 0.8333, 1.0, 0.4379], ["N", 0.6667, 0.1667, 0.4379], ["N", 0.8333, 0.5, 0.4379], ["N", 0.0, 0.8333, 0.4379], ["N", 1.0, 0.3333, 0.4379], ["Ga", 0.1667, 0.6667, 0.3993], ["Ga", 0.3333, 1.0, 0.3993], ["Ga", 0.1667, 0.1667, 0.3993], ["Ga", 0.3333, 0.5, 0.3993], ["Ga", 0.5, 0.8333, 0.3993], ["Ga", 0.5, 0.3333, 0.3993], ["Ga", 0.6667, 0.6667, 0.3993], ["Ga", 0.8333, 1.0, 0.3993], ["Ga", 0.6667, 0.1667, 0.3993], ["Ga", 0.8333, 0.5, 0.3993], ["Ga", 0.0, 0.8333, 0.3993], ["Ga", 1.0, 0.3333, 0.3993], ["N", 0.0, 0.5, 0.3867], ["N", 0.1667, 0.8333, 0.3867], ["N", 0.0, 0.0, 0.3867], ["N", 0.1667, 0.3333, 0.3867], ["N", 0.3333, 0.6667, 0.3867], ["N", 0.3333, 0.1667, 0.3867], ["N", 0.5, 0.5, 0.3867], ["N", 0.6667, 0.8333, 0.3867], ["N", 0.5, 0.0, 0.3867], ["N", 0.6667, 0.3333, 0.3867], ["N", 0.8333, 0.6667, 0.3867], ["N", 0.8333, 0.1667, 0.3867], ["Ga", 0.0, 0.5, 0.3482], ["Ga", 0.1667, 0.8333, 0.3482], ["Ga", 0.0, 0.0, 0.3482], ["Ga", 0.1667, 0.3333, 0.3482], ["Ga", 0.3333, 0.6667, 0.3482], ["Ga", 0.3333, 0.1667, 0.3482], ["Ga", 0.5, 0.5, 0.3482], ["Ga", 0.6667, 0.8333, 0.3482], ["Ga", 0.5, 0.0, 0.3482], ["Ga", 0.6667, 0.3333, 0.3482], ["Ga", 0.8333, 0.6667, 0.3482], ["Ga", 0.8333, 0.1667, 0.3482], ["N", 0.1667, 0.6667, 0.3355], ["N", 0.3333, 1.0, 0.3355], ["N", 0.1667, 0.1667, 0.3355], ["N", 0.3333, 0.5, 0.3355], ["N", 0.5, 0.8333, 0.3355], ["N", 0.5, 0.3333, 0.3355], ["N", 0.6667, 0.6667, 0.3355], ["N", 0.8333, 1.0, 0.3355], ["N", 0.6667, 0.1667, 0.3355], ["N", 0.8333, 0.5, 0.3355], ["N", 0.0, 0.8333, 0.3355], ["N", 1.0, 0.3333, 0.3355], ["H", 0.3333, 1.0, 0.3154], ["H", 0.1667, 0.1667, 0.3154], ["H", 0.3333, 0.5, 0.3154], ["H", 0.5, 0.8333, 0.3154], ["H", 0.6667, 0.6667, 0.3154], ["H", 0.6667, 0.1667, 0.3154], ["H", 0.8333, 0.5, 0.3154], ["H", 0.0, 0.8333, 0.3154], ["H", 1.0, 0.3333, 0.3154], ["Ga", 0.0132, 0.498, 0.9991], ["Ga", 0.161, 0.8325, 0.9977], ["Ga", 0.0002, 0.9985, 0.9988], ["Ga", 0.1533, 0.3174, 0.9992], ["Ga", 0.3309, 0.6637, 0.006], ["Ga", 0.348, 0.165, 0.9988], ["Ga", 0.4944, 0.513, 0.0], ["Ga", 0.6688, 0.831, 0.0067], ["Ga", 0.49, 0.9855, 0.9974], ["Ga", 0.673, 0.344, 0.9964], ["Ga", 0.8348, 0.6676, 0.9982], ["Ga", 0.8215, 0.1656, 0.9985], ["N", 0.1687, 0.6713, 0.0133], ["N", 0.3311, 0.9921, 0.0122], ["N", 0.173, 0.1616, 0.0117], ["N", 0.3199, 0.491, 0.0133], ["N", 0.5006, 0.8295, 0.0137], ["N", 0.5054, 0.3458, 0.0106], ["N", 0.6689, 0.6653, 0.0137], ["N", 0.833, 0.0025, 0.0123], ["N", 0.653, 0.1643, 0.0109], ["N", 0.8428, 0.5026, 0.011], ["N", 0.9969, 0.8326, 0.0124], ["N", 0.9928, 0.3246, 0.0128], ["Ga", 0.1647, 0.6678, 0.0516], ["Ga", 0.3325, 0.9985, 0.0504], ["Ga", 0.1682, 0.1657, 0.0503], ["Ga", 0.3311, 0.4968, 0.0519], ["Ga", 0.4999, 0.835, 0.0526], ["Ga", 0.5013, 0.3346, 0.0499], ["Ga", 0.6679, 0.6648, 0.0521], ["Ga", 0.836, 0.0031, 0.0514], ["Ga", 0.6641, 0.1669, 0.0498], ["Ga", 0.8344, 0.5, 0.0499], ["Ga", 0.9997, 0.8332, 0.0505], ["Ga", 0.9991, 0.3324, 0.0508], ["N", 0.0, 0.5, 0.0638], ["N", 0.1667, 0.8333, 0.0638], ["N", 0.0, 0.0, 0.0638], ["N", 0.1667, 0.3333, 0.0638], ["N", 0.3333, 0.6667, 0.0638], ["N", 0.3333, 0.1667, 0.0638], ["N", 0.5, 0.5, 0.0638], ["N", 0.6667, 0.8333, 0.0638], ["N", 0.5, 0.0, 0.0638], ["N", 0.6667, 0.3333, 0.0638], ["N", 0.8333, 0.6667, 0.0638], ["N", 0.8333, 0.1667, 0.0638], ["Ga", 0.0, 0.5, 0.1024], ["Ga", 0.1667, 0.8333, 0.1024], ["Ga", 0.0, 0.0, 0.1024], ["Ga", 0.1667, 0.3333, 0.1024], ["Ga", 0.3333, 0.6667, 0.1024], ["Ga", 0.3333, 0.1667, 0.1024], ["Ga", 0.5, 0.5, 0.1024], ["Ga", 0.6667, 0.8333, 0.1024], ["Ga", 0.5, 0.0, 0.1024], ["Ga", 0.6667, 0.3333, 0.1024], ["Ga", 0.8333, 0.6667, 0.1024], ["Ga", 0.8333, 0.1667, 0.1024], ["N", 0.1667, 0.6667, 0.115], ["N", 0.3333, 1.0, 0.115], ["N", 0.1667, 0.1667, 0.115], ["N", 0.3333, 0.5, 0.115], ["N", 0.5, 0.8333, 0.115], ["N", 0.5, 0.3333, 0.115], ["N", 0.6667, 0.6667, 0.115], ["N", 0.8333, 1.0, 0.115], ["N", 0.6667, 0.1667, 0.115], ["N", 0.8333, 0.5, 0.115], ["N", 0.0, 0.8333, 0.115], ["N", 1.0, 0.3333, 0.115], ["Ga", 0.1667, 0.6667, 0.1535], ["Ga", 0.3333, 1.0, 0.1535], ["Ga", 0.1667, 0.1667, 0.1535], ["Ga", 0.3333, 0.5, 0.1535], ["Ga", 0.5, 0.8333, 0.1535], ["Ga", 0.5, 0.3333, 0.1535], ["Ga", 0.6667, 0.6667, 0.1535], ["Ga", 0.8333, 1.0, 0.1535], ["Ga", 0.6667, 0.1667, 0.1535], ["Ga", 0.8333, 0.5, 0.1535], ["Ga", 0.0, 0.8333, 0.1535], ["Ga", 1.0, 0.3333, 0.1535], ["N", 0.0, 0.5, 0.1661], ["N", 0.1667, 0.8333, 0.1661], ["N", 0.0, 0.0, 0.1661], ["N", 0.1667, 0.3333, 0.1661], ["N", 0.3333, 0.6667, 0.1661], ["N", 0.3333, 0.1667, 0.1661], ["N", 0.5, 0.5, 0.1661], ["N", 0.6667, 0.8333, 0.1661], ["N", 0.5, 0.0, 0.1661], ["N", 0.6667, 0.3333, 0.1661], ["N", 0.8333, 0.6667, 0.1661], ["N", 0.8333, 0.1667, 0.1661], ["Ga", 0.0, 0.5, 0.2047], ["Ga", 0.1667, 0.8333, 0.2047], ["Ga", 0.0, 0.0, 0.2047], ["Ga", 0.1667, 0.3333, 0.2047], ["Ga", 0.3333, 0.6667, 0.2047], ["Ga", 0.3333, 0.1667, 0.2047], ["Ga", 0.5, 0.5, 0.2047], ["Ga", 0.6667, 0.8333, 0.2047], ["Ga", 0.5, 0.0, 0.2047], ["Ga", 0.6667, 0.3333, 0.2047], ["Ga", 0.8333, 0.6667, 0.2047], ["Ga", 0.8333, 0.1667, 0.2047], ["N", 0.1667, 0.6667, 0.2173], ["N", 0.3333, 1.0, 0.2173], ["N", 0.1667, 0.1667, 0.2173], ["N", 0.3333, 0.5, 0.2173], ["N", 0.5, 0.8333, 0.2173], ["N", 0.5, 0.3333, 0.2173], ["N", 0.6667, 0.6667, 0.2173], ["N", 0.8333, 1.0, 0.2173], ["N", 0.6667, 0.1667, 0.2173], ["N", 0.8333, 0.5, 0.2173], ["N", 0.0, 0.8333, 0.2173], ["N", 1.0, 0.3333, 0.2173], ["H", 0.3333, 1.0, 0.2374], ["H", 0.1667, 0.1667, 0.2374], ["H", 0.3333, 0.5, 0.2374], ["H", 0.5, 0.8333, 0.2374], ["H", 0.6667, 0.6667, 0.2374], ["H", 0.6667, 0.1667, 0.2374], ["H", 0.8333, 0.5, 0.2374], ["H", 0.0, 0.8333, 0.2374], ["H", 1.0, 0.3333, 0.2374], ["Ca", 0.1579, 0.6298, 0.884], ["Al", 0.3611, 0.972, 0.8587], ["O", 0.1563, 0.182, 0.6378], ["O", 0.5195, 0.3531, 0.6487], ["O", 0.4962, 0.3404, 0.7396], ["O", 0.1279, 0.2861, 0.7484], ["O", 0.0222, 0.733, 0.7895], ["O", 0.8067, 0.5416, 0.7131], ["Ca", 0.9226, 0.126, 0.9394], ["O", 0.8575, 0.5203, 0.6406], ["Ca", 0.8295, 0.0209, 0.8196], ["Ca", 0.2228, 0.1711, 0.9451], ["O", 0.2832, 0.0747, 0.8519], ["Ca", 0.5909, 0.15, 0.9471], ["O", 0.6455, 0.8089, 0.8028], ["O", 0.6635, 0.2962, 0.7766], ["Ca", 0.666, 0.9194, 0.7571], ["O", 0.4879, 0.5993, 0.9682], ["O", 0.8798, 0.1703, 0.591], ["O", 0.7472, 0.9863, 0.9104], ["Ca", 0.4664, 0.6584, 0.6991], ["Al", 0.9657, 0.3212, 0.8344], ["O", 0.8371, 0.1722, 0.8515], ["O", 0.5019, 0.995, 0.8391], ["Ca", 0.7243, 0.6863, 0.732], ["O", 0.3772, 0.0451, 0.6549], ["O", 0.6984, 0.5724, 0.7716], ["Ca", 0.6796, 0.0476, 0.6116], ["O", 0.4436, 0.3665, 0.7947], ["O", 0.1319, 0.8167, 0.9622], ["O", 0.0293, 0.4126, 0.6872], ["Ca", 0.6659, 0.4582, 0.6131], ["O", 0.3337, 0.4229, 0.6974], ["O", 0.5086, 0.692, 0.7448], ["Ca", 0.8117, 0.3431, 0.7], ["O", 0.3925, 0.1553, 0.964], ["Ca", 0.4561, 0.7626, 0.6127], ["Ca", 0.6348, 0.0238, 0.8765], ["O", 0.1759, 0.3493, 0.5879], ["O", 0.8266, 0.6666, 0.5906], ["Ca", 0.142, 0.3716, 0.7873], ["Ca", 0.1254, 0.4605, 0.7254], ["O", 0.0416, 0.092, 0.6934], ["Ca", 0.5478, 0.9749, 0.6751], ["O", 0.5475, 0.7767, 0.8671], ["O", 0.6706, 0.1815, 0.646], ["Ca", 0.0797, 0.8857, 0.8718], ["O", 0.2243, 0.7961, 0.8531], ["O", 0.9105, 0.8522, 0.6432], ["Ca", 0.1424, 0.3055, 0.6705], ["O", 0.944, 0.3838, 0.8022], ["Ca", 0.7261, 0.7567, 0.6168], ["O", 0.474, 0.9246, 0.9621], ["Ca", 0.003, 0.7156, 0.6172], ["O", 0.9031, 0.3595, 0.7457], ["Ca", 0.5022, 0.5953, 0.7848], ["Ca", 0.9324, 0.5602, 0.9454], ["O", 0.6634, 0.8573, 0.5886], ["Ca", 0.2946, 0.2554, 0.8283], ["Ca", 0.8419, 0.7703, 0.7928], ["Al", 0.5735, 0.3905, 0.7709], ["O", 0.7597, 0.1125, 0.7842], ["O", 0.4241, 0.9562, 0.769], ["Al", 0.1738, 0.4971, 0.6001], ["O", 0.677, 0.6854, 0.6891], ["O", 0.2944, 0.6066, 0.7976], ["O", 0.7101, 0.003, 0.7115], ["Ca", 0.3481, 0.034, 0.6098], ["Ca", 0.5531, 0.427, 0.6941], ["O", 0.2207, 0.5091, 0.6333], ["Ca", 0.7477, 0.8213, 0.8824], ["Ca", 0.859, 0.3456, 0.6192], ["O", 0.2951, 0.3418, 0.8664], ["O", 0.4241, 0.0194, 0.8925], ["O", 0.0489, 0.7213, 0.9077], ["Ca", 0.2665, 0.2358, 0.7251], ["O", 0.1072, 0.0547, 0.9046], ["O", 0.5735, 0.2236, 0.6933], ["Ca", 0.2238, 0.8432, 0.7033], ["Ca", 0.8648, 0.6591, 0.673], ["O", 0.3288, 0.6643, 0.9157], ["O", 0.2706, 0.0303, 0.7286], ["Ca", 0.2702, 0.4999, 0.9472], ["Al", 0.8225, 0.2878, 0.776], ["Ca", 0.8011, 0.9184, 0.6747], ["O", 0.8177, 0.666, 0.9623], ["O", 0.376, 0.3732, 0.9226], ["Ca", 0.3415, 0.2059, 0.891], ["O", 0.0226, 0.5056, 0.5913], ["O", 0.9241, 0.9317, 0.8513], ["Ca", 0.4594, 0.7746, 0.8295], ["O", 0.0687, 0.2393, 0.8238], ["O", 0.0795, 0.5179, 0.9651], ["Ca", 0.9357, 0.0942, 0.7299], ["O", 0.6272, 0.8776, 0.6448], ["Ca", 0.2866, 0.843, 0.932], ["O", 0.858, 0.8894, 0.7553], ["O", 0.6382, 0.6619, 0.9124], ["Ca", 0.9191, 0.5727, 0.7523], ["O", 0.4796, 0.9646, 0.5905], ["O", 0.6988, 0.3726, 0.9599], ["O", 0.3052, 0.6431, 0.5849], ["Ca", 0.5695, 0.7995, 0.935], ["Ca", 0.3419, 0.7338, 0.7601], ["Ca", 0.189, 0.8982, 0.7637], ["Ca", 0.1313, 0.0027, 0.6619], ["Ca", 0.0439, 0.1565, 0.8687], ["O", 0.3093, 0.1862, 0.5894], ["Ca", 0.9761, 0.8425, 0.9368], ["Ca", 0.4273, 0.549, 0.8899], ["O", 0.5208, 0.5295, 0.5937], ["Ca", 0.347, 0.3594, 0.6188], ["Ca", 0.1031, 0.6307, 0.8178], ["Ca", 0.5551, 0.0955, 0.8004], ["Ca", 0.5928, 0.5029, 0.943], ["Al", 0.5339, 0.2073, 0.6586], ["O", 0.094, 0.7749, 0.6681], ["O", 0.0517, 0.4748, 0.8523], ["O", 0.1603, 0.8653, 0.5902], ["O", 0.1382, 0.2924, 0.9635], ["Ca", 0.152, 0.609, 0.6637], ["O", 0.7819, 0.1499, 0.9637], ["O", 0.9913, 0.0039, 0.963], ["O", 0.1494, 0.6889, 0.7393], ["Ca", 0.5003, 0.1397, 0.7346], ["O", 0.6851, 0.3049, 0.5903], ["O", 0.3533, 0.7628, 0.6871], ["Ca", 0.0608, 0.1214, 0.6005]]}, "definitions": "The barrier for holes is the channel's valence edge less the insulator's, and that for electrons is the insulator's conduction edge less the channel's. By our own rule, the glass's valence edge passes over one filled level for every 20 anions, which in oxides usually puts it 0.2 to 0.7 eV under the highest, and with nitrogen can put it further. Its conduction edge passes over up to as many empty levels that are spread over fewer than ten atoms.", "run_times": ["r²SCAN and HSE06 on the channel's crystal (4 atoms): 11 s on 16 vCPUs (Intel Xeon).", "melt, quench and vibrations of the glass with PET-MAD, 6 runs (113 atoms): 914 to 3,038 s each on 4 vCPUs (AMD EPYC, Intel Xeon).", "r²SCAN relaxation of the glass in the DFT code, 6 runs (113 atoms): 83 to 1,224 s each on 16 vCPUs (AMD EPYC, Intel Xeon).", "levels of the glass in the DFT code, once with HSE06 and twice with dielectric-dependent PBE0, 6 runs (113 atoms): 298 to 519 s each on 16 vCPUs (AMD EPYC, Intel Xeon).", "melt and quench of the insulator on the channel with PET-MAD, 10 runs (296 atoms): 811 to 6,843 s each on 16 vCPUs (AMD EPYC, Intel Xeon).", "r²SCAN relaxation of the stack in the DFT code, 10 runs (386 atoms): 426 to 1,309 s each on 16 vCPUs (AMD EPYC, Intel Xeon)."]}